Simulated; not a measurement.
{"formula": "BaTiO3", "space_group": "R3m", "property": "point defect", "of": {"defect": "Ru on Ba's site"}, "method": {"name": "r²SCAN supercell at one k-point, searched from several starting structures in PBEsol, corrected for its size, and set against HSE06's band edges", "program": "VASP 6.6.1, with our DFT code for the band edges and the permittivity, and pydefect 0.10.1 for the correction", "known_error": "Twenty-nine levels of Ti to Cu, nearly all in tetrahedral semiconductors, were 0.2 eV from measured ones on average, but both in gaps of over 3.5 eV were 0.8 too high; formation energies were 0.5 eV off for Schottky and Frenkel pairs, nearly all in halides, and a like calculation of neutral oxygen vacancies was 0.8 eV off; those tests had no 4d or 5d guest."}, "notes": ["Charges from +4 to −2 were calculated, in a supercell of 60 atoms whose images lie 9.8 Å apart. There, at one mean-value k-point, away from Γ, VASP relaxed 56 defect structures with PBEsol, and then, with r²SCAN, the best at each charge that the defect held. A relaxation stops, often at its first step in the second functional, once it is predicted to gain under 4 meV more in the first or 8 meV in the second, and that gain is counted. One that runs out of steps may have up to 50 meV left. The size correction (after Kumagai and Oba) uses a static permittivity of 24 to 46 by axis.", "Where Ru has a partly filled d or f shell, its levels are less sure, since r²SCAN misplaces such a shell.", "The remaining notes are on the crystal's structure and ground state.", "The gap in r²SCAN is typically 20 to 30% too narrow, by our tests."], "caution": "Some of these results are doubtful; see the notes after them.", "structure": {"cell": {"a": 5.68, "c": 6.994}, "sites": [["Ba", "3a", 0, 0, 0], ["Ti", "3a", 0, 0, 0.4865], ["O", "9b", 0.1635, 0.8365, 0.3496]], "relaxed_in": "r²SCAN", "starting_structure": "a measured one from the Crystallography Open Database"}, "values": {"host_band_gap_eV": 3.96, "further_charges_may_be_stable": true, "growth_for_these_energies": {"favours_the_defect": "most", "chemical_potentials_from_elements_at_0_K_eV": {"Ru": 0.0, "Ba": -5.13}, "in_equilibrium_with": ["elemental Ru", "solid RuO₂ from the Materials Project", "solid Ba₄Ti₁₃O₃₀ from the Materials Project"]}, "unpaired_electrons": {"+4": 0, "+2": 2, "+1": 1, "0": 0, "-1": 1, "-2": 0}}, "ground_state": {"method": "r²SCAN", "program": "our DFT code", "energy_above_hull_meV_per_atom": 0, "magnetic_order": "none"}, "notes_on_the_results": {"notes": ["Aligned by the mean electrostatic potential, HSE06's valence-band top lies 0.71 eV below r²SCAN's, and its conduction-band bottom 0.42 eV above r²SCAN's, whose gap is 2.82 eV with the supercell's settings. Unless it is said below, a deep level stays put while those edges move, so its depth changes by that edge's shift.", "With r²SCAN, VASP also ran the states that are stable or nearly so in a larger supercell, of 130 atoms whose images lie 12.7 Å apart, but at a charge of −1, a carrier that was held in the first cell didn't stay localised there. So they all keep the first cell's energies, of which that state's is less sure than usual.", "The level (+4/+2) takes more than one electron at once (negative U), and there the charge +3 lies 0.17 eV higher.", "At a charge of 0, it has 5 O at 1.97 to 2.21 Å, where Ba had 12 O at 2.78 to 2.93 Å (of which 7 O are now 3.20 to 3.98 Å away), and lies 1.1 Å off the site. At a charge of −1, with one unpaired electron and 78% of the atoms' spin on one Ru, it has 4 O at 2.04 to 2.12 Å, where Ba had 12 O at 2.78 to 2.93 Å (of which 8 O are now 3.18 to 4.20 Å away), and lies 1.6 Å off the site. At a charge of +1, with one unpaired electron and 88% of the atoms' spin on one Ru, it has 5 O at 1.90 to 2.17 Å, where Ba had 12 O at 2.78 to 2.93 Å (of which 7 O are now 3.15 to 3.92 Å away), and lies 1.0 Å off the site. At a charge of +2, with two unpaired electrons and 81% of the atoms' spin on one Ru, it has 5 O at 1.90 to 2.11 Å, where Ba had 12 O at 2.78 to 2.93 Å (of which 7 O are now 3.20 to 3.93 Å away), and lies 1.0 Å off the site. At a charge of −2, it has 4 O at 2.08 to 2.11 Å, where Ba had 12 O at 2.78 to 2.93 Å (of which 8 O are now 3.30 to 4.31 Å away), and lies 1.7 Å off the site.", "At a charge of +2 the defect can capture an electron from the conduction-band bottom, which frees 1.99 eV. The atoms then move, by 1.8 amu^½ Å in mass-weighted distance, and give 0.83 eV to phonons, so the emission peaks at 1.16 eV. Of that relaxation, 0.30 eV is the correction for the cell's size, mostly for the ions' polarisation beyond it. The motion and its forces are only those within the cell. By the forces that set off that motion, the phonons' mean energy is 61 meV, and so the Huang–Rhys factor is 14. That makes the band 0.53 eV wide at half its height in the cold, and 0.58 eV at 300 K. The two states' parabolas cross 0.41 eV up, which is the classical barrier to capture without light. Any error in HSE06's gap passes into these energies. Stiff modes rule the phonons' mean energy, so the Huang–Rhys factor is a lower bound. This isn't the light of a transition within Ru's own d or f shells, which wasn't calculated. The electron is taken from its band's edge, though by this method it first traps itself in this crystal, by 0.27 eV, which would lower the zero-phonon line by as much. In our tests in GaN, this method's emission peaks were 0.15 to 0.9 eV too low.", "O₂ is taken as no richer than at 1000 K and 1 bar, and all else is at 0 K. With the Fermi level less than 1.12 eV above the valence-band top its energy is below zero, so it would form until it had pushed the Fermi level back.", "The level (−1/−2) lies inside r²SCAN's own conduction band, and would leave the gap if it moved with that edge to HSE06's. By this method, the last electron at a charge of −2 is bound hardly more deeply, if at all, than one that traps itself in the perfect crystal, which gains 0.27 eV with its self-interaction avoided. So it may belong or pass to the host, and that charge may not be stable. Its structure at a charge of +4 isn't described here, and may differ by bonds that are broken or made. No charge more positive than +4 was calculated, though it may reach one, so a level may be missing, and the formation energy too high. Each charge's spin was chosen at a k-point that splits degenerate levels, and in PBEsol unless another came close there, so a higher one may be the true one. An electron that might trap itself beside it wasn't sought. Only the nearest neighbours are listed, so longer bonds may be left out. In such a compound of Ti, HSE06's gap may be too wide as well as too narrow, and the levels' depths err with it. The edges' error also passes into the formation energies of charged states, and of those with a shallow or localised carrier.", "The functionals r²SCAN, HSE06 and DD-RSH-CAM agree that this defect can turn positive (a donor level) or negative (an acceptor level), and that it is stable at a charge of +4, +2, +1, 0, −1 and −2. A level counts here however deep it is, and needn't dope the crystal. Further charges may be stable in each. Of the levels that can be compared, (+2/+1) differs most: r²SCAN, HSE06 and DD-RSH-CAM put it 50%, 44% and 43% of the way up their gaps, and differ by 7% of the gap. These results aren't independent: each hybrid starts from r²SCAN's structures and spins and tries no other charge, and r²SCAN takes HSE06's band edges."]}, "run_times": {"this_property": ["Our DFT code, r²SCAN single point, 2 runs (5 atoms): 6 s (128 k-points) and 8 s (9×9×9 k-mesh) on 4 vCPUs (AMD EPYC).", "Our DFT code, HSE06 single point with band energies (5 atoms, 128 k-points, bands at 2 k-points): 14 s on 16 vCPUs (AMD EPYC).", "Our DFT code, r²SCAN single point with band energies (5 atoms, 250 k-points, bands at 4 k-points): 6 s on 4 vCPUs (AMD EPYC).", "Our DFT code, r²SCAN DFPT Γ-point phonons, permittivity and Born charges with their ground state (5 atoms, 128 k-points, further k-points of its own for the field's response): 19 s on 4 vCPUs (AMD EPYC).", "pydefect, finite-size charge corrections, 66 runs: 1 to 5 s each on 4 vCPUs, summing to 2.7 min.", "Its runs, timed or not, include those on the perfect crystal, and any on an element, but not those behind its hull of competing phases."]}}